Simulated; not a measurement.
{"formula": "Na3CaB5O10", "space_group": "P-1", "property": "electric field gradients and quadrupole couplings", "method": {"name": "r²SCAN", "program": "dft", "known_error": "In our tests on 74 crystals, 83 quadrupole couplings of various elements lay typically 10% from the measured ones, and within 25% four times in five, though small ones can be far off."}, "notes": ["The gradients are for atoms at rest. Vzz is the tensor's principal value of largest size. A coupling is the size of eQVzz/h, for the isotope's tabulated quadrupole moment Q (Stone, IAEA, INDC(NDS)-0833, 2021). A site's number counts its element's sites in the structure's order.", "The remaining notes are on the crystal's structure and ground state.", "The gap in r²SCAN is typically 20 to 30% too narrow, by our tests."], "caution": "Some of these results are doubtful; see the notes after them.", "values": {"sites": {"Na1": {"Vzz_1e21_V_per_m2": -0.65, "asymmetry": 0.75, "isotope": "23Na", "quadrupole_coupling_size_MHz": 1.63, "highest_NQR_line_MHz": 0.887}, "Na2": {"Vzz_1e21_V_per_m2": 1.65, "asymmetry": 0.8, "isotope": "23Na", "quadrupole_coupling_size_MHz": 4.15, "highest_NQR_line_MHz": 2.29}, "Na3": {"Vzz_1e21_V_per_m2": 1.02, "asymmetry": 0.55, "isotope": "23Na", "quadrupole_coupling_size_MHz": 2.55, "highest_NQR_line_MHz": 1.34}, "Ca": {"Vzz_1e21_V_per_m2": 2.57, "asymmetry": 0.84, "isotope": "43Ca", "quadrupole_coupling_size_MHz": 2.54, "highest_NQR_line_MHz": 0.502}, "B1": {"Vzz_1e21_V_per_m2": 2.49, "asymmetry": 0.71, "Vzz_axis": "at 90° to its shortest bond (to O)", "isotope": "11B", "quadrupole_coupling_size_MHz": 2.45, "highest_NQR_line_MHz": 1.32}, "B2": {"Vzz_1e21_V_per_m2": 2.54, "asymmetry": 0.55, "Vzz_axis": "at 90° to its shortest bond (to O)", "isotope": "11B", "quadrupole_coupling_size_MHz": 2.49, "highest_NQR_line_MHz": 1.31}, "B3": {"Vzz_1e21_V_per_m2": 2.54, "asymmetry": 0.59, "Vzz_axis": "at 89° to its shortest bond (to O)", "isotope": "11B", "quadrupole_coupling_size_MHz": 2.5, "highest_NQR_line_MHz": 1.32}, "B4": {"Vzz_1e21_V_per_m2": 2.59, "asymmetry": 0.49, "Vzz_axis": "at 89° to its shortest bond (to O)", "isotope": "11B", "quadrupole_coupling_size_MHz": 2.54, "highest_NQR_line_MHz": 1.32}, "B5": {"Vzz_1e21_V_per_m2": 0.33, "asymmetry": 0.93, "Vzz_axis": "at 82° to its shortest bond (to O)", "isotope": "11B", "quadrupole_coupling_size_MHz": 0.32, "highest_NQR_line_MHz": 0.182}, "O1": {"Vzz_1e21_V_per_m2": -6.26, "asymmetry": 0.42, "isotope": "17O", "quadrupole_coupling_size_MHz": 3.88, "highest_NQR_line_MHz": 1.13}, "O2": {"Vzz_1e21_V_per_m2": 7.83, "asymmetry": 0.41, "isotope": "17O", "quadrupole_coupling_size_MHz": 4.85, "highest_NQR_line_MHz": 1.41}, "O3": {"Vzz_1e21_V_per_m2": -7.23, "asymmetry": 0.14, "isotope": "17O", "quadrupole_coupling_size_MHz": 4.47, "highest_NQR_line_MHz": 1.34}, "O4": {"Vzz_1e21_V_per_m2": -6.64, "asymmetry": 0.21, "isotope": "17O", "quadrupole_coupling_size_MHz": 4.11, "highest_NQR_line_MHz": 1.22}, "O5": {"Vzz_1e21_V_per_m2": 7.95, "asymmetry": 0.39, "isotope": "17O", "quadrupole_coupling_size_MHz": 4.92, "highest_NQR_line_MHz": 1.43}, "O6": {"Vzz_1e21_V_per_m2": 8.11, "asymmetry": 0.54, "isotope": "17O", "quadrupole_coupling_size_MHz": 5.02, "highest_NQR_line_MHz": 1.43}, "O7": {"Vzz_1e21_V_per_m2": -6.06, "asymmetry": 0.42, "isotope": "17O", "quadrupole_coupling_size_MHz": 3.75, "highest_NQR_line_MHz": 1.09}, "O8": {"Vzz_1e21_V_per_m2": 8.32, "asymmetry": 0.13, "isotope": "17O", "quadrupole_coupling_size_MHz": 5.15, "highest_NQR_line_MHz": 1.54}, "O9": {"Vzz_1e21_V_per_m2": 8.19, "asymmetry": 0.05, "isotope": "17O", "quadrupole_coupling_size_MHz": 5.07, "highest_NQR_line_MHz": 1.52}, "O10": {"Vzz_1e21_V_per_m2": 7.45, "asymmetry": 0.43, "isotope": "17O", "quadrupole_coupling_size_MHz": 4.61, "highest_NQR_line_MHz": 1.34}}}, "structure": {"cell": {"a": 7.297, "b": 7.541, "c": 9.712, "alpha": 69.72, "beta": 80.8, "gamma": 61.25}, "sites": [["Na", "2i", 0.0283, 0.2349, 0.2498], ["Na", "2i", 0.2887, 0.7216, 0.4496], ["Na", "2i", 0.4518, 0.7069, 0.8261], ["Ca", "2i", 0.0384, 0.749, 0.1165], ["B", "2i", 0.2165, 0.0579, 0.6003], ["B", "2i", 0.2648, 0.3677, 0.4395], ["B", "2i", 0.3161, 0.3887, 0.913], ["B", "2i", 0.3465, 0.8947, 0.1288], ["B", "2i", 0.3473, 0.2354, 0.7102], ["O", "2i", 0.1419, 0.0069, 0.0994], ["O", "2i", 0.2013, 0.2108, 0.4616], ["O", "2i", 0.1995, 0.8853, 0.6189], ["O", "2i", 0.2176, 0.5439, 0.9721], ["O", "2i", 0.2255, 0.3697, 0.8068], ["O", "2i", 0.2511, 0.0997, 0.7217], ["O", "2i", 0.259, 0.505, 0.3075], ["O", "2i", 0.3388, 0.3742, 0.5602], ["O", "2i", 0.4322, 0.8969, 0.244], ["O", "2i", 0.4756, 0.7599, 0.0467]], "relaxed_in": "r²SCAN", "starting_structure": "a calculated one from the Materials Project"}, "ground_state": {"method": "r²SCAN", "program": "dft", "energy_above_hull_meV_per_atom": 3, "magnetic_order": "none"}, "notes_on_the_results": {"notes": ["By Löwdin's projections, B2's p orbital along the axis of Vzz holds 0.55 electrons, and the two across it 0.63 each on average; B3's p orbital along the axis of Vzz holds 0.56 electrons, and the two across it 0.63 each on average; B4's p orbital along the axis of Vzz holds 0.55 electrons, and the two across it 0.63 each on average. These counts move charge from anions to cations, so they compare only between sites with like neighbours, and to about 0.03 electron. In our tests an imbalance of under 0.2 electron followed the gradient poorly.", "Where the asymmetry is near 1, Vzz's sign and axis say little."]}, "run_times": {"this_property": ["r²SCAN single point with electric field gradients (38 atoms, 100 k-points): 21 s on 16 vCPUs (AMD EPYC).", "r²SCAN single point (38 atoms, 100 k-points): 27 s on 16 vCPUs (AMD EPYC).", "Together these used 13 vCPU-minutes."]}}